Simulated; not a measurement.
{"material": "amorphous Al₀.₅Ta₀.₅O₁.₂₂N₀.₅₂ on 4H-SiC", "family": "amorphous insulators on GaN and silicon carbide", "design": {"channel": "4H-SiC", "host": "Al", "guest": "Ta", "share": 0.5, "nitrogen": 0.3}, "what": "one cell of amorphous Al₀.₅Ta₀.₅O₁.₂₂N₀.₅₂", "formula": "Al21Ta21N22O51", "method": "Quenched from the melt with the learned potential PET-MAD, which also gave the vibrations, and relaxed with its cell in r²SCAN (our DFT code). The gap with vibrations is from one snapshot, so its difference from the gap at rest is noisy. A gap is at Γ. It passes over one filled level for every 20 anions, and up to as many empty ones that are spread over fewer than ten atoms. The optical permittivity is from r²SCAN in VASP.", "check_against_measurements": {"summary": "Barriers for holes were compared with 18 photoemission values from three groups, mostly of simple oxides on GaN. A change of insulator within one group's values was 0.63 eV off, against 1.03 eV for predicting no change, but among the metal oxides alone it was hardly better than predicting no change. Barriers for electrons failed the same check (1.6 eV off, no better than no change), and oxynitrides, the interface's own dipole and the other properties are unchecked.", "properties": {"barrier for holes": {"bar": "missed, with an error in a change of 0.63 eV, where 0.5 was allowed and predicting no change gives 1.03", "least_change_taken_as_resolved": "0.65 eV"}}, "failed": {"barrier for electrons": "an error in a change of 1.63 eV, against a bar of 0.50 and 1.60 for predicting no change"}}, "known_limit": "Against 12 measured cases on GaN and SiC, ten of this method's conduction edges were within about 0.8 eV, as often high as low. MgO's was about 3 eV too low, and that of an oxide of Al and Ti 1.5 eV too high. So a change in the barrier for electrons between insulators was no better than predicting none.", "caveats": ["By our own rule, a cell is partly crystallised if its cations' strongest Bragg peak is over half a perfect crystal's. Glassy ones have 0.15 to 0.4 of it, and some lie between.", "The hybrid's gaps of these glasses can miss those of real films by about 2 eV either way. Silica's is 9.9 eV against a measured 8.9 (Afanas'ev and Stesmans, 2000), and MgO's barriers on GaN are 2.3 eV for holes and 0.1 for electrons, against a measured 1.2 and 2.8 (Supardan and colleagues, 2019)."], "quench_ps": 13.8, "partly_crystallised": false, "density_g_cm3": 5.662, "optical_permittivity_zz": 3.822, "gap_ev": {"r2scan": 3.172, "hse06": 4.017, "dielectric_dependent_pbe0": 4.865, "dielectric_dependent_pbe0_with_vibrations": 4.621}, "cations": {"Al": {"anions_around": 4.19, "median_bond_angstrom": 1.825}, "Ta": {"anions_around": 5.286, "median_bond_angstrom": 1.979}}, "largest_force_left_ev_angstrom": 0.023, "structure_from_learned_potential": {"lattice_angstrom": [[11.729, 0.0, 0.0], [0.0, 11.729, 0.0], [0.0, 0.0, 11.729]], "sites_fractional": [["Ta", 0.9974, 0.6755, 0.3642], ["Al", 0.764, 0.1448, 0.1092], ["Al", 0.1775, 0.3109, 0.2187], ["Al", 0.295, 0.5809, 0.7802], ["Ta", 0.6426, 0.0256, 0.867], ["O", 0.6352, 0.4632, 0.1306], ["O", 0.9074, 0.2204, 0.8316], ["N", 0.7866, 0.2787, 0.025], ["Ta", 0.0048, 0.341, 0.7468], ["O", 0.351, 0.2713, 0.817], ["O", 0.3646, 0.6803, 0.4444], ["N", 0.5199, 0.1989, 0.391], ["Al", 0.9825, 0.4662, 0.2313], ["O", 0.4016, 0.2306, 0.5853], ["O", 0.0791, 0.3255, 0.9073], ["O", 0.7957, 0.4824, 0.9618], ["O", 0.6167, 0.5486, 0.3545], ["O", 0.1331, 0.6861, 0.4468], ["O", 0.2515, 0.3416, 0.4904], ["Al", 0.3995, 0.963, 0.9506], ["O", 0.2547, 0.8526, 0.3012], ["Ta", 0.5124, 0.8838, 0.4692], ["Al", 0.7862, 0.6291, 0.9395], ["Al", 0.8317, 0.8255, 0.7778], ["O", 0.7134, 0.8266, 0.8845], ["O", 0.3925, 0.4987, 0.2816], ["Ta", 0.7097, 0.3298, 0.8701], ["N", 0.1173, 0.895, 0.0938], ["O", 0.901, 0.8, 0.3715], ["Al", 0.5633, 0.5104, 0.0139], ["O", 0.0048, 0.4981, 0.767], ["Ta", 0.0343, 0.6627, 0.7911], ["Ta", 0.7592, 0.01, 0.5917], ["O", 0.6277, 0.6369, 0.9496], ["O", 0.778, 0.0257, 0.3941], ["N", 0.0476, 0.1684, 0.4473], ["N", 0.0892, 0.7762, 0.9011], ["Ta", 0.023, 0.0322, 0.1453], ["N", 0.5669, 0.3979, 0.9029], ["Ta", 0.1022, 0.9374, 0.9162], ["O", 0.4239, 0.5285, 0.0657], ["Ta", 0.5408, 0.7414, 0.845], ["N", 0.5128, 0.9062, 0.8589], ["Al", 0.3736, 0.4098, 0.1574], ["Ta", 0.9564, 0.2554, 0.016], ["N", 0.6229, 0.1913, 0.8456], ["O", 0.0318, 0.991, 0.3185], ["O", 0.8299, 0.4558, 0.2448], ["N", 0.0025, 0.3858, 0.0978], ["Ta", 0.7583, 0.4996, 0.4053], ["Al", 0.0348, 0.9204, 0.6333], ["O", 0.3186, 0.296, 0.2717], ["O", 0.0466, 0.579, 0.9702], ["N", 0.9452, 0.3468, 0.5881], ["O", 0.924, 0.5465, 0.4143], ["O", 0.6465, 0.8497, 0.1172], ["Al", 0.9057, 0.9478, 0.3925], ["Ta", 0.3643, 0.2245, 0.4168], ["O", 0.5827, 0.6961, 0.7016], ["O", 0.9828, 0.7914, 0.6952], ["N", 0.6029, 0.9957, 0.5349], ["O", 0.4745, 0.7265, 0.2292], ["O", 0.8886, 0.934, 0.1481], ["N", 0.1427, 0.9169, 0.5215], ["N", 0.5235, 0.9473, 0.3159], ["Ta", 0.3054, 0.3254, 0.6683], ["O", 0.1243, 0.1655, 0.205], ["O", 0.2782, 0.0925, 0.4055], ["Al", 0.681, 0.7093, 0.5895], ["Ta", 0.081, 0.3142, 0.4982], ["Al", 0.7725, 0.4225, 0.1042], ["N", 0.2326, 0.6944, 0.0905], ["O", 0.7349, 0.3599, 0.4652], ["N", 0.9084, 0.1664, 0.1776], ["O", 0.2422, 0.5125, 0.9091], ["O", 0.7483, 0.5891, 0.5365], ["O", 0.3446, 0.4774, 0.6848], ["Al", 0.5144, 0.8633, 0.183], ["Ta", 0.2454, 0.8074, 0.4525], ["Al", 0.3247, 0.6113, 0.9945], ["Ta", 0.7839, 0.87, 0.0395], ["O", 0.2236, 0.408, 0.1125], ["N", 0.7379, 0.0355, 0.997], ["O", 0.5907, 0.7444, 0.4709], ["O", 0.7608, 0.8264, 0.637], ["O", 0.0416, 0.0054, 0.7631], ["N", 0.1425, 0.2962, 0.6727], ["N", 0.7745, 0.0133, 0.7583], ["O", 0.8586, 0.6744, 0.8153], ["O", 0.3914, 0.8976, 0.094], ["O", 0.2571, 0.9674, 0.9044], ["N", 0.0624, 0.3622, 0.3242], ["Al", 0.1278, 0.443, 0.9931], ["Al", 0.2603, 0.8392, 0.1495], ["Al", 0.1373, 0.0415, 0.425], ["Ta", 0.4706, 0.2542, 0.9235], ["N", 0.0145, 0.0832, 0.9848], ["O", 0.8559, 0.7194, 0.0426], ["O", 0.6578, 0.1304, 0.2071], ["O", 0.1754, 0.6481, 0.7182], ["N", 0.3937, 0.6736, 0.8657], ["N", 0.0219, 0.6263, 0.2134], ["O", 0.4296, 0.3014, 0.0673], ["Al", 0.9086, 0.0589, 0.8438], ["Al", 0.7937, 0.3104, 0.5939], ["O", 0.9188, 0.9682, 0.5456], ["O", 0.7696, 0.166, 0.5851], ["Al", 0.0001, 0.2138, 0.2979], ["Ta", 0.469, 0.6178, 0.3414], ["Ta", 0.6194, 0.0813, 0.3512], ["Ta", 0.0747, 0.7087, 0.0649], ["O", 0.7577, 0.3737, 0.7239], ["O", 0.4674, 0.0944, 0.9664], ["O", 0.9087, 0.9078, 0.8997], ["O", 0.3687, 0.8806, 0.5372]]}, "structure_after_r2scan": {"lattice_angstrom": [[11.954, -0.294, -0.111], [-0.294, 11.841, -0.003], [-0.111, -0.003, 11.384]], "sites_fractional": [["Ta", 0.0138, 0.667, 0.3775], ["Al", 0.7649, 0.1416, 0.1156], ["Al", 0.1789, 0.3163, 0.2261], ["Al", 0.2893, 0.5949, 0.7822], ["Ta", 0.6544, 0.0291, 0.8588], ["O", 0.6324, 0.4616, 0.1248], ["O", 0.9121, 0.2164, 0.8386], ["N", 0.7842, 0.2783, 0.0307], ["Ta", 0.0013, 0.3395, 0.7497], ["O", 0.3431, 0.2896, 0.8128], ["O", 0.391, 0.7129, 0.4306], ["N", 0.5123, 0.186, 0.3911], ["Al", 0.9818, 0.463, 0.2337], ["O", 0.4097, 0.2638, 0.584], ["O", 0.0804, 0.3262, 0.9103], ["O", 0.7856, 0.4765, 0.9548], ["O", 0.6339, 0.5591, 0.3403], ["O", 0.1543, 0.6795, 0.4568], ["O", 0.2441, 0.3402, 0.4905], ["Al", 0.3957, 0.9615, 0.9435], ["O", 0.2567, 0.8639, 0.3042], ["Ta", 0.5071, 0.8688, 0.472], ["Al", 0.7741, 0.6222, 0.9376], ["Al", 0.8379, 0.8126, 0.7773], ["O", 0.713, 0.8275, 0.8732], ["O", 0.4077, 0.5053, 0.2908], ["Ta", 0.697, 0.3262, 0.8711], ["N", 0.1252, 0.8992, 0.0974], ["O", 0.9217, 0.7862, 0.3773], ["Al", 0.557, 0.5056, 0.0063], ["O", 0.9902, 0.4959, 0.7647], ["Ta", 0.0273, 0.6569, 0.7954], ["Ta", 0.762, 0.9946, 0.5818], ["O", 0.6218, 0.6338, 0.9396], ["O", 0.7719, 0.9766, 0.3932], ["N", 0.0533, 0.1653, 0.4518], ["N", 0.0696, 0.7766, 0.9098], ["Ta", 0.0314, 0.0294, 0.1428], ["N", 0.5617, 0.3961, 0.8897], ["Ta", 0.1044, 0.9353, 0.9132], ["O", 0.4255, 0.5315, 0.0645], ["Ta", 0.5426, 0.7509, 0.8432], ["N", 0.5207, 0.9167, 0.8676], ["Al", 0.3749, 0.4162, 0.1636], ["Ta", 0.9523, 0.2552, 0.0209], ["N", 0.6045, 0.181, 0.8711], ["O", 0.0303, 0.992, 0.3213], ["O", 0.832, 0.4585, 0.2431], ["N", 0.0032, 0.3887, 0.096], ["Ta", 0.7633, 0.5059, 0.4075], ["Al", 0.034, 0.9149, 0.6322], ["O", 0.3197, 0.3031, 0.2759], ["O", 0.0519, 0.5803, 0.9706], ["N", 0.9338, 0.3197, 0.5903], ["O", 0.9318, 0.5408, 0.4281], ["O", 0.6503, 0.8601, 0.116], ["Al", 0.9071, 0.9317, 0.3888], ["Ta", 0.3662, 0.2269, 0.4206], ["O", 0.5734, 0.7129, 0.6907], ["O", 0.9802, 0.7851, 0.694], ["N", 0.6021, 0.9732, 0.5536], ["O", 0.4892, 0.7253, 0.2094], ["O", 0.8965, 0.9286, 0.1457], ["N", 0.1432, 0.9137, 0.5236], ["N", 0.5251, 0.9451, 0.3252], ["Ta", 0.3031, 0.349, 0.6621], ["O", 0.1254, 0.1705, 0.2068], ["O", 0.2751, 0.0964, 0.4149], ["Al", 0.6802, 0.7101, 0.5846], ["Ta", 0.0754, 0.3123, 0.5019], ["Al", 0.7646, 0.4204, 0.1045], ["N", 0.2389, 0.7019, 0.0943], ["O", 0.7271, 0.3668, 0.4621], ["N", 0.9135, 0.1604, 0.1742], ["O", 0.243, 0.5215, 0.9123], ["O", 0.7507, 0.5927, 0.5442], ["O", 0.3391, 0.5014, 0.6786], ["Al", 0.521, 0.8706, 0.1825], ["Ta", 0.2499, 0.8166, 0.4588], ["Al", 0.3299, 0.6191, 0.0014], ["Ta", 0.7853, 0.8675, 0.0373], ["O", 0.2247, 0.4157, 0.1195], ["N", 0.7471, 0.0361, 0.9947], ["O", 0.6003, 0.7394, 0.4567], ["O", 0.7667, 0.8252, 0.6358], ["O", 0.0444, 0.0041, 0.7602], ["N", 0.1397, 0.3187, 0.6767], ["N", 0.7828, 0.0372, 0.7447], ["O", 0.8519, 0.6667, 0.8146], ["O", 0.3973, 0.903, 0.0938], ["O", 0.2561, 0.9381, 0.8897], ["N", 0.0593, 0.3599, 0.3265], ["Al", 0.1299, 0.4463, 0.9957], ["Al", 0.267, 0.8498, 0.1505], ["Al", 0.1365, 0.0414, 0.4304], ["Ta", 0.4545, 0.2532, 0.9253], ["N", 0.021, 0.078, 0.9809], ["O", 0.8342, 0.7152, 0.0455], ["O", 0.6742, 0.1287, 0.23], ["O", 0.1671, 0.6544, 0.7257], ["N", 0.3952, 0.6868, 0.8684], ["N", 0.0308, 0.6211, 0.2198], ["O", 0.4298, 0.3116, 0.0713], ["Al", 0.9159, 0.0579, 0.8412], ["Al", 0.7818, 0.2855, 0.5772], ["O", 0.9243, 0.9657, 0.5444], ["O", 0.7395, 0.1506, 0.5181], ["Al", 0.0042, 0.2067, 0.299], ["Ta", 0.4911, 0.6311, 0.3356], ["Ta", 0.6246, 0.0834, 0.3763], ["Ta", 0.0842, 0.7088, 0.0727], ["O", 0.7372, 0.3314, 0.7141], ["O", 0.405, 0.1057, 0.9607], ["O", 0.9032, 0.9071, 0.8921], ["O", 0.3692, 0.8889, 0.5497]]}, "run_times": ["r²SCAN and HSE06 on the channel's crystal in our DFT code (8 atoms): 8 s on 16 vCPUs (Intel Xeon).", "melt, quench and vibrations of the glass with PET-MAD, 6 runs (115 atoms): 1,092 to 2,468 s each on 4 vCPUs (AMD EPYC, Intel Xeon).", "r²SCAN relaxation of the glass in our DFT code, 6 runs (115 atoms): 115 to 683 s each on 16 vCPUs (AMD EPYC).", "levels of the glass in our DFT code, once with HSE06 and twice with dielectric-dependent PBE0, 6 runs (115 atoms): 207 to 1,092 s each on 16 vCPUs (AMD EPYC).", "melt and quench of the insulator on the channel with PET-MAD, 10 runs (288 atoms): 711 to 1,909 s each on 16 vCPUs (AMD EPYC, Intel Xeon).", "r²SCAN relaxation of the stack in our DFT code, 10 runs (384 atoms): 188 to 749 s each on 16 vCPUs (AMD EPYC, Intel Xeon)."]}